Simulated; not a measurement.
{"formula": "C14H15FN2O2S", "space_group": "P-1", "property": "relaxed structure and formation energy", "method": {"name": "r²SCAN+rVV10", "program": "dft", "known_error": "On molecular and organic crystals with hydrogen in our tests, none with a Hubbard U, it put 14 formation energies 0.1 eV per atom below their measured enthalpies, and made volumes 5% too small, on average. Its competing phases and elements may have used any of our builds. Put on one zero, their energies agreed within 0.13 meV per atom in nine of ten, but about one magnetic run in fifty ended in another state."}, "notes": ["The hull is built from a list of measured and predicted phases of these elements, in the same method. Most of those were relaxed by a learned potential and then loosely by DFT, which in a few left the potential's cell as it was.", "The formation energy leaves out zero-point energy, which matters with so much hydrogen, and in our tests those of compounds rich in N–H bonds lay 0.06 to 0.19 eV per atom below their measured enthalpies.", "The cohesive energy is relative to free atoms, and not to free molecules.", "An organic compound can lie far above the hull and still keep, since its bonds change only over high barriers.", "The groups are judged by their atoms' distances, and leave out bonds to metals.", "A label such as C1 counts that element's sites, in the structure's order.", "The formation energy is relative to graphite, H₂ molecules, O₂ molecules, N₂ molecules, orthorhombic S₈ and F₂ molecules.", "Our list of phases has no other structure of this formula, so none was compared.", "In a crystal of molecules, the gap in r²SCAN+rVV10 was typically 35 to 45% narrower than by G₀W₀ in our tests."], "structure": {"cell": {"a": 7.214, "b": 9.26, "c": 11.159, "alpha": 69.22, "beta": 87.68, "gamma": 69.77}, "sites": [["C", "2i", 0.0163, 0.371, 0.1618], ["C", "2i", 0.0227, 0.7378, 0.3606], ["C", "2i", 0.128, 0.469, 0.1776], ["C", "2i", 0.1401, 0.2109, 0.1478], ["C", "2i", 0.1401, 0.6638, 0.2686], ["C", "2i", 0.175, 0.8146, 0.9003], ["C", "2i", 0.1825, 0.5907, 0.8339], ["C", "2i", 0.1829, 0.0876, 0.394], ["C", "2i", 0.2397, 0.0747, 0.2763], ["C", "2i", 0.275, 0.9612, 0.5096], ["C", "2i", 0.3288, 0.4435, 0.8143], ["C", "2i", 0.3907, 0.9315, 0.2755], ["C", "2i", 0.4247, 0.8229, 0.5044], ["C", "2i", 0.4848, 0.8044, 0.3898], ["H", "2i", 0.0198, 0.6411, 0.4514], ["H", "2i", 0.0874, 0.0738, 0.042], ["H", "2i", 0.0663, 0.1981, 0.3962], ["H", "2i", 0.0899, 0.8164, 0.3811], ["H", "2i", 0.1293, 0.1869, 0.6815], ["H", "2i", 0.1432, 0.758, 0.1763], ["H", "2i", 0.2343, 0.9699, 0.602], ["H", "2i", 0.2579, 0.2296, 0.0859], ["H", "2i", 0.2771, 0.3401, 0.8431], ["H", "2i", 0.2925, 0.5859, 0.3078], ["H", "2i", 0.3518, 0.4757, 0.712], ["H", "2i", 0.4181, 0.6638, 0.8496], ["H", "2i", 0.3954, 0.3061, 0.6087], ["H", "2i", 0.4353, 0.9191, 0.1847], ["H", "2i", 0.4711, 0.4072, 0.8672], ["O", "2i", 0.0408, 0.5623, 0.2467], ["O", "2i", 0.2892, 0.4621, 0.1361], ["N", "2i", 0.016, 0.1583, 0.0836], ["N", "2i", 0.2681, 0.6962, 0.8503], ["S", "2i", 0.3029, 0.9143, 0.9417], ["F", "2i", 0.4817, 0.2994, 0.3842]], "relaxed_in": "r²SCAN+rVV10", "before_relaxation": {"source": "a measured one from the Crystallography Open Database", "space_group": "P-1", "cell": {"a": 7.347, "b": 9.542, "c": 11.327, "alpha": 71.09, "beta": 88.64, "gamma": 69.79}, "sites": [["C", "2i", 0.0192, 0.3624, 0.165], ["C", "2i", 0.0292, 0.7293, 0.3532], ["C", "2i", 0.1318, 0.4573, 0.1815], ["C", "2i", 0.1408, 0.2059, 0.1512], ["C", "2i", 0.1435, 0.6509, 0.2689], ["C", "2i", 0.1715, 0.8151, 0.9021], ["C", "2i", 0.1754, 0.5974, 0.8345], ["C", "2i", 0.1799, 0.0866, 0.3902], ["C", "2i", 0.2383, 0.0761, 0.2755], ["C", "2i", 0.268, 0.9647, 0.5016], ["C", "2i", 0.3207, 0.4513, 0.8192], ["C", "2i", 0.3895, 0.9402, 0.2738], ["C", "2i", 0.4141, 0.8336, 0.4949], ["C", "2i", 0.4777, 0.8179, 0.3834], ["H", "2i", 0.0286, 0.6507, 0.4316], ["H", "2i", 0.0715, 0.1007, 0.0391], ["H", "2i", 0.0797, 0.1771, 0.3929], ["H", "2i", 0.0867, 0.7994, 0.3678], ["H", "2i", 0.1021, 0.2109, 0.6847], ["H", "2i", 0.1504, 0.7294, 0.1908], ["H", "2i", 0.2284, 0.9724, 0.5785], ["H", "2i", 0.2435, 0.2229, 0.0979], ["H", "2i", 0.2663, 0.3692, 0.8394], ["H", "2i", 0.275, 0.5862, 0.3078], ["H", "2i", 0.3525, 0.4741, 0.734], ["H", "2i", 0.3773, 0.6878, 0.8326], ["H", "2i", 0.422, 0.2731, 0.6182], ["H", "2i", 0.4317, 0.9317, 0.1975], ["H", "2i", 0.4365, 0.4166, 0.8744], ["O", "2i", 0.0451, 0.5529, 0.2457], ["O", "2i", 0.29, 0.4454, 0.1442], ["N", "2i", 0.0177, 0.1542, 0.0869], ["N", "2i", 0.2609, 0.6992, 0.8532], ["S", "2i", 0.2987, 0.908, 0.9485], ["F", "2i", 0.4993, 0.2865, 0.3971]]}}, "values": {"formation_energy_eV_per_atom": -0.231, "energy_above_hull_meV_per_atom": 204, "cohesive_energy_eV_per_atom": 4.87, "band_gap_eV": 3.13, "gap_is_direct": false, "least_direct_gap_eV": 3.18, "density_g_per_cm3": 1.5, "volume_Å3_per_atom": 9.3, "magnetic_order": "none", "covalent_groups_of_non_metals_per_formula_unit": {"C14H15FN2O2S": 1}, "dimensions_of_bonding": 0, "is_polar": false, "nearest_neighbours_Å": {"H–N": 1.02, "C–H": 1.08, "C–O": 1.22, "C–N": 1.33, "C–F": 1.35, "C–C": 1.36, "C–S": 1.69}, "neighbours": {"C1 and C9": "3 C at 1.36 to 1.53 Å", "C2 and C11": "3 H at 1.09 Å and 1 C at 1.49 to 1.51 Å", "C3": "2 O at 1.22 and 1.34 Å and 1 C at 1.46 Å", "C4": "1 H at 1.09 Å, 1 N at 1.47 Å and 2 C at 1.50 and 1.53 Å", "C5": "2 H at 1.09 Å (108° apart), 1 O at 1.45 Å and 1 C at 1.51 Å (O–C–C 106°)", "C6": "2 N at 1.33 and 1.36 Å (116° apart) and 1 S at 1.69 Å", "C7": "2 C at 1.36 and 1.49 Å and 1 N at 1.39 Å", "C8, C10, C12 and C14": "1 H at 1.08 Å and 2 C at 1.38 to 1.40 Å (C–C–C 118 to 121°)", "C13": "1 F at 1.35 Å and 2 C at 1.38 Å", "H1, H3, H4, H5, H6, H7, H8, H9, H10, H11, H13, H14 and H15": "1 C at 1.08 to 1.09 Å", "H2": "1 N at 1.03 Å, facing 1 S at 2.30 Å (N–H···S 166°)", "H12": "1 N at 1.02 Å, facing 1 O at 2.01 Å (N–H···O 164°)", "O1": "2 C at 1.34 and 1.45 Å (118° apart)", "O2": "1 C at 1.22 Å", "N1 and N2": "1 H at 1.02 to 1.03 Å and 2 C at 1.33 to 1.47 Å (C–N–C 123°)", "S": "1 C at 1.69 Å", "F": "1 C at 1.35 Å"}, "lowest_mixture_of_other_formulas": [{"formula": "C", "share_of_atoms": 0.379}, {"formula": "H2O", "space_group": "R-3", "share_of_atoms": 0.171, "formation_energy_eV_per_atom": -1.067, "structure_is_from": "the Materials Project"}, {"formula": "NH4F", "space_group": "P-43m", "share_of_atoms": 0.171, "formation_energy_eV_per_atom": -0.962, "structure_is_from": "our own calculations"}, {"formula": "(NH4)2S", "space_group": "Fm-3m", "share_of_atoms": 0.118, "formation_energy_eV_per_atom": -0.377, "structure_is_from": "OQMD"}, {"formula": "CH4", "space_group": "I-43m", "share_of_atoms": 0.107, "formation_energy_eV_per_atom": -0.258, "structure_is_from": "the Materials Project"}, {"formula": "(NH4)2S5", "space_group": "P2_1/c", "share_of_atoms": 0.054, "formation_energy_eV_per_atom": -0.3, "structure_is_from": "the Materials Project"}], "energy_above_that_mixture_meV_per_atom": 204}, "measured": ["Measured at 292 K: a = 7.347 Å, b = 9.542 Å, c = 11.327 Å, α = 71.09°, β = 88.64° and γ = 69.79° (Nayak et al., CrystEngComm, 2010; COD 7212097). The relaxed volume is 7.2% smaller. In the measured cell, the relaxed fractional coordinates put every atom but H within 0.18 Å of its measured place, and every H within 0.33 Å. A measured place of H is often rough, above all where it was found with X-rays, which hardly see H and put it too near the atom that it is bonded to."], "notes_on_the_results": {"notes": ["DFT reaches this structure both by itself and after a learned potential has taken the relaxation's first steps. No distortion of lower symmetry was looked for, except any that an order of spins or orbitals brings, so the crystal may be unstable against one.", "Its volume ends 7% smaller than in the measured structure from which it began. The calculation leaves out thermal and zero-point expansion.", "The strongest bonds, judged by their lengths, form separate C₁₄H₁₅O₂N₂SF groups, and the shortest contact between those is H–O at 2.01 Å. Between atoms other than H it is O–F at 2.79 Å.", "The NH₄F in the mixture lies 11 meV per atom below a measured form, which is in space group P6_3mc (COD 2107259).", "No moments survive from a start with parallel spins.", "The band gap is indirect, from a point near k = (0.37, 0.4, −0.08) to Γ. The least direct gap lies at a point near k = (0.17, 0.27, 0.08). Here k is in the reciprocal axes of the conventional cell."]}, "run_times": {"relaxation_and_ground_state": ["The learned potential PET-MAD, first guess at the structure, which DFT may not use (70 atoms): 84 s on 4 vCPUs (AMD EPYC).", "r²SCAN+rVV10 single point, 2 runs (70 atoms, 18 k-points, spin-polarised): 14 to 25 s each on 16 vCPUs.", "r²SCAN+rVV10 relaxation, 5 runs (70 atoms): from 15 s (18 k-points, 2 steps) to 57 s (12 k-points, 11 steps) on 16 vCPUs, summing to 3.5 min.", "r²SCAN+rVV10 single point with band energies, 2 runs (70 atoms, 18 k-points): 26 s (bands at 94 k-points) and 39 s (bands at 37 k-points) on 16 vCPUs.", "Together these used 90 vCPU-minutes."]}}